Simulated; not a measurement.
{"material": "amorphous Ga₄₄Zn₂₇Si₁₆Sn₁₃ oxide", "family": "amorphous oxide semiconductors", "design": {"base": "Ga", "second": "Sn", "second_percent": 13, "third": "Si", "third_percent": 16, "fourth": "Zn", "fourth_percent": 27}, "nominal_atomic_percent": {"Ga": 17.53, "O": 60.16, "Si": 6.37, "Sn": 5.18, "Zn": 10.76}, "method": "One cell of this glass, which learned potentials quenched from the melt and DFT then relaxed. One cell's values scatter about the glass's. Springs kept the hot anions from pairing. So fast a quench leaves more disorder than a real glass has, and the composition may really crystallise or unmix. VASP then calculated the cells in r²SCAN+rVV10 at one k-point, without spin. A cell counts as relaxed if no force is over 0.15 eV/Å. A learned potential proposes how the ions follow a strain or a field, and directions in which it slides are pinned. That can leave one cell's modulus a fifth too high. The moduli are Voigt's averages, an upper bound. Neighbours are counted within 1.32 times the cation's usual distance to its three nearest anions, and their means are over the cations. The mean bond length averages each kind of bond's median. The formation energy is from the elements' crystals and molecules, whose runs had their own cutoff and k-meshes, with no correction. The electrons' responses are plain r²SCAN's. The spectrum is of independent electrons on a finer mesh, with the empty bands raised by HSE06's shift. Tauc's line is fitted where α is 30,000 to 200,000 per cm, and no gap is given where it ends well below the cells' lowest transitions. The index is at 633 nm, from ε∞ in a finite field, with that spectrum's dispersion.", "check_against_measurements": {"summary": "Against measurements on dense films and bulk glasses of oxides and oxynitrides, this method's mean error, and its root-mean-square error in a change, were: density 1% low and 5% (45 cases); Young's modulus 18% low and 21% (29 cases); index 1% high and 3% (34 cases); dielectric constant κ 3% low and 37% (76 cases); Tauc gap 13% low and 23% (31 cases, and 1 with no value). Over amorphous materials of all sorts, they were 1% high and 2% for 50 bond lengths, and 1% high and 13% for 53 coordination numbers. No formation energy or thermal conductivity was compared.", "properties": {"density": {"bar": "met", "least_change_taken_as_resolved": "12%"}, "Young's modulus": {"bar": "missed, with an error in a change of 21% (23% among films), against a bar of 11% and 64% for predicting no change", "least_change_taken_as_resolved": "26%"}, "refractive index": {"bar": "missed, with an error in a change of 4.1% among films, against a bar of 3.5% and 19% for predicting no change", "least_change_taken_as_resolved": "7%"}, "dielectric constant κ": {"bar": "missed, with an error in a change of 37% (45% among films), against a bar of 15% and 90% for predicting no change", "least_change_taken_as_resolved": "57%"}, "mean bond length": {"bar": "missed, with an error in a change of 2.7% among films, against a bar of 2% and 22% for predicting no change", "least_change_taken_as_resolved": "4%"}, "mean coordination number": {"bar": "missed, with an error in a change of 13% (15% among films), against a bar of 10% and 69% for predicting no change", "least_change_taken_as_resolved": "17%"}}}, "atoms_in_the_cell": {"Ga": 18, "O": 62, "Si": 7, "Sn": 5, "Zn": 11}, "density_g_per_cm3": 4.9, "youngs_modulus_gpa": 107.946, "mean_coordination": 4.585, "mean_bond_length_angstrom": 1.909, "formation_energy_ev_per_atom": -2.056, "bulk_modulus_gpa": 83.494, "shear_modulus_gpa": 42.018, "failures": [], "structure_from_the_learned_potential": {"cubic_cell_side_angstrom": 10.9, "positions_angstrom": {"Ga": [[9.239, 2.135, 7.075], [8.523, 1.879, 3.996], [3.468, 6.654, 8.142], [9.851, 5.066, 10.602], [2.584, 9.723, 7.418], [8.683, 7.509, 5.641], [4.001, 7.61, 2.902], [8.351, 10.585, 1.537], [10.16, 9.693, 3.618], [5.404, 1.251, 3.078], [0.72, 4.035, 7.707], [5.993, 8.384, 7.634], [4.874, 0.39, 9.33], [2.19, 4.436, 10.463], [6.711, 3.314, 6.209], [0.417, 7.194, 7.502], [9.853, 1.97, 10.597], [1.534, 0.495, 4.547]], "O": [[7.496, 9.001, 8.518], [6.941, 7.405, 6.37], [9.806, 2.621, 1.445], [3.166, 10.898, 8.705], [4.617, 9.413, 6.828], [4.831, 7.902, 1.216], [5.797, 0.057, 4.397], [9.367, 1.688, 8.856], [10.234, 8.456, 6.593], [4.303, 1.234, 1.66], [5.048, 2.704, 6.427], [6.581, 10.015, 1.969], [8.594, 9.021, 4.555], [5.338, 8.166, 4.23], [9.21, 0.468, 3.102], [2.141, 7.236, 2.152], [3.081, 3.566, 0.877], [8.005, 3.875, 7.432], [4.104, 1.921, 10.061], [3.524, 9.476, 3.021], [9.312, 6.625, 0.5], [4.83, 7.644, 8.888], [9.457, 9.773, 10.015], [2.721, 3.57, 5.492], [3.366, 1.103, 4.918], [10.77, 10.685, 5.257], [7.119, 1.954, 2.768], [2.372, 7.401, 4.698], [0.868, 2.062, 3.822], [4.217, 5.955, 6.6], [10.826, 7.808, 3.558], [4.29, 5.805, 3.661], [2.775, 6.046, 9.754], [7.304, 4.694, 2.39], [9.089, 0.01, 7.118], [4.807, 2.917, 3.827], [5.655, 3.395, 0.901], [0.911, 10.522, 2.89], [8.577, 3.744, 10.48], [5.116, 9.925, 10.598], [0.675, 5.184, 0.291], [2.156, 7.956, 7.78], [1.093, 5.375, 3.972], [9.142, 3.703, 4.018], [10.149, 4.721, 8.691], [7.249, 8.3, 0.242], [9.465, 9.201, 1.872], [10.768, 2.981, 6.475], [6.421, 0.832, 8.553], [1.373, 5.604, 6.951], [8.55, 6.407, 3.936], [0.707, 10.318, 7.861], [0.594, 1.01, 10.738], [7.937, 1.955, 5.727], [8.006, 6.176, 8.928], [1.728, 3.302, 9.037], [8.127, 0.975, 0.202], [10.675, 7.426, 9.227], [2.296, 9.947, 5.606], [9.458, 6.071, 6.632], [6.821, 4.729, 4.976], [1.885, 8.917, 10.824]], "Si": [[8.016, 4.887, 3.853], [1.283, 6.97, 3.528], [4.281, 2.502, 0.66], [3.979, 2.586, 5.209], [10.44, 10.088, 6.733], [8.786, 5.252, 7.875], [5.953, 9.028, 0.788]], "Sn": [[8.688, 7.849, 9.846], [4.182, 9.851, 4.897], [2.77, 5.523, 5.286], [8.128, 10.895, 8.972], [7.672, 3.04, 1.172]], "Zn": [[2.017, 9.406, 1.811], [1.16, 7.062, 10.679], [0.488, 10.017, 9.895], [2.134, 1.455, 9.529], [5.237, 4.459, 2.659], [0.223, 1.378, 2.153], [0.234, 3.674, 4.538], [3.747, 8.387, 10.362], [6.882, 9.375, 3.907], [5.659, 6.47, 5.257], [9.237, 7.318, 2.29]]}}, "structure_relaxed_by_dft": {"cubic_cell_side_angstrom": 10.838, "positions_angstrom": {"Ga": [[9.195, 2.117, 7.002], [8.51, 1.858, 3.934], [3.439, 6.566, 8.106], [9.774, 5.006, 10.577], [2.556, 9.661, 7.375], [8.674, 7.486, 5.608], [3.977, 7.558, 2.878], [8.317, 10.489, 1.467], [10.118, 9.656, 3.57], [5.389, 1.18, 3.046], [0.739, 3.984, 7.645], [5.964, 8.322, 7.6], [4.854, 0.432, 9.227], [2.154, 4.392, 10.442], [6.66, 3.258, 6.188], [0.399, 7.132, 7.487], [9.781, 2.001, 10.526], [1.523, 0.501, 4.497]], "O": [[7.444, 8.962, 8.506], [6.939, 7.374, 6.336], [9.73, 2.7, 1.422], [3.138, 0.007, 8.654], [4.579, 9.359, 6.818], [4.795, 7.875, 1.19], [5.761, 0.047, 4.429], [9.367, 1.676, 8.784], [10.197, 8.427, 6.555], [4.247, 1.183, 1.65], [4.984, 2.692, 6.445], [6.512, 10.027, 1.981], [8.563, 9.007, 4.529], [5.316, 8.101, 4.215], [9.198, 0.476, 2.998], [2.091, 7.209, 2.092], [2.999, 3.499, 0.938], [7.982, 3.839, 7.381], [4.077, 1.947, 9.991], [3.539, 9.439, 2.987], [9.195, 6.556, 0.525], [4.819, 7.554, 8.847], [9.396, 9.742, 9.992], [2.677, 3.534, 5.464], [3.329, 1.064, 4.954], [10.688, 10.704, 5.225], [7.075, 1.945, 2.743], [2.405, 7.364, 4.626], [0.921, 2.072, 3.707], [4.216, 5.899, 6.555], [10.75, 7.764, 3.59], [4.249, 5.748, 3.621], [2.752, 5.995, 9.735], [7.259, 4.68, 2.374], [9.004, 0.001, 7.07], [4.78, 2.855, 3.826], [5.582, 3.373, 0.913], [0.929, 10.447, 2.865], [8.448, 3.73, 10.36], [5.099, 9.902, 10.5], [0.648, 5.144, 0.349], [2.139, 7.899, 7.767], [1.096, 5.347, 3.939], [9.105, 3.689, 3.999], [10.114, 4.682, 8.657], [7.236, 8.33, 0.297], [9.44, 9.113, 1.831], [10.737, 2.937, 6.396], [6.401, 0.881, 8.437], [1.412, 5.569, 6.927], [8.484, 6.379, 3.94], [0.691, 10.297, 7.83], [0.581, 1.019, 10.761], [7.884, 1.919, 5.66], [7.953, 6.162, 8.854], [1.695, 3.255, 9.015], [8.055, 0.987, 0.173], [10.612, 7.401, 9.221], [2.239, 9.835, 5.558], [9.465, 6.038, 6.609], [6.77, 4.684, 4.96], [1.892, 8.89, 10.743]], "Si": [[7.965, 4.854, 3.841], [1.271, 6.938, 3.492], [4.219, 2.469, 0.676], [3.944, 2.548, 5.204], [10.378, 10.061, 6.687], [8.756, 5.216, 7.839], [5.899, 9.027, 0.793]], "Sn": [[8.633, 7.808, 9.819], [4.142, 9.774, 4.884], [2.772, 5.482, 5.239], [8.08, 0.018, 8.918], [7.6, 3.038, 1.149]], "Zn": [[2.05, 9.391, 1.769], [1.162, 7.022, 10.708], [0.479, 9.94, 9.838], [2.108, 1.427, 9.508], [5.193, 4.398, 2.656], [0.318, 1.401, 2.025], [0.258, 3.646, 4.47], [3.725, 8.345, 10.258], [6.847, 9.321, 3.896], [5.658, 6.419, 5.234], [9.162, 7.261, 2.3]]}}, "run_times": ["melt and quench on the learned potential PET-MAD-S 1.6 (with VASP's single points, to correct its pressure), 6 runs (100 to 103 atoms): 2,108 to 3,982 s each on 16 vCPUs (AMD EPYC, Intel Xeon).", "r²SCAN+rVV10 relaxation in VASP, 6 runs (100 to 103 atoms): 628 to 2,764 s each on 16 vCPUs (AMD EPYC, Intel Xeon).", "r²SCAN response to a field in VASP, 4 runs (100 to 103 atoms): 1,580 to 3,477 s each on 16 vCPUs (AMD EPYC, Intel Xeon).", "r²SCAN+rVV10 force constants in VASP, 4 runs (100 to 103 atoms): 1,153 to 1,559 s each on 16 vCPUs (Intel Xeon).", "r²SCAN+rVV10 elastic constants in VASP, 6 runs (100 to 103 atoms): 2,111 to 3,110 s each on 16 vCPUs (AMD EPYC, Intel Xeon).", "HSE06 levels in VASP, 4 runs (100 to 103 atoms): 311 to 396 s each on 16 vCPUs (AMD EPYC, Intel Xeon).", "r²SCAN optical spectrum in VASP, 4 runs (100 to 103 atoms): 1,312 to 1,924 s each on 16 vCPUs (AMD EPYC, Intel Xeon).", "r²SCAN response to a field in VASP (again, by damped steps, as the Born charges had missed their sum rule) (103 atoms): 1,944 s on 16 vCPUs (Intel Xeon)."]}